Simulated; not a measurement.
{"formula": "Y5PdAl4", "space_group": "P4/mmm", "property": "vacancy", "of": {"defect": "Y vacancy", "site": ["Y", "1a", 0, 0, 0], "charge": 0}, "method": {"name": "r²SCAN supercell, relaxed in a fixed cell", "program": "dft", "known_error": "In 25 pure metals the vacancy's energy was 0.3 eV from the measured one on average and up to 1.1 eV off; no alloy or metallic compound was checked, and of magnetic compounds only two oxides, whose O vacancies were 0.3 and 0.9 eV too high."}, "notes": ["It is in a supercell of 80 atoms that repeats every 10.1 Å.", "In the compound the chemical potential of Y is at most its element's, and wherever it is lower, the vacancy costs less by as much.", "An element's sites are numbered in the order in which the structure lists them."], "structure": {"cell": {"a": 3.578, "c": 17.968}, "sites": [["Y", "1a", 0, 0, 0], ["Y", "2g", 0, 0, 0.2025], ["Y", "2g", 0, 0, 0.4059], ["Pd", "1d", 0.5, 0.5, 0.5], ["Al", "2h", 0.5, 0.5, 0.101], ["Al", "2h", 0.5, 0.5, 0.3035]], "relaxed_in": "r²SCAN", "starting_structure": "a calculated one from the Alexandria database"}, "values": {"formation_energy_with_its_atom_put_in_its_element_eV": 1.46, "the_same_with_no_atom_moved_eV": 2.18, "element_as": "hcp Y (space group P6_3/mmc, ferromagnetic in r²SCAN, unlike the real metal; the moments lower that metal by about 40 meV per Y atom)", "change_of_net_moment_muB": 0.0}, "ground_state": {"method": "r²SCAN", "program": "dft", "energy_above_hull_meV_per_atom": 41, "magnetic_order": "none"}, "notes_on_the_results": {"notes": ["Of the sites that DFT relaxed, the cheapest is Y1.", "Relaxing moves the nearest atoms: 8 Al by 0.53 Å inwards; 6 Y by 0.14 Å outwards. The distances that shorten by 0.4 Å or more, to under 3.6 Å, are 12 Al–Al from 3.60 to 2.98 Å.", "A learned potential (PET-OMat) gave DFT its first guesses, and found no other low minimum by pushing the atoms around this vacancy. From the undistorted crystal, DFT reached the same energy. Also relaxed: Y2, 0.06 eV higher (its largest move is Al's 0.53 Å and its shortest new contact is Al–Al at 2.95 Å); Y3, 0.26 eV higher (its largest move is Y's 1.24 Å and its shortest new contact is Al–Al at 3.00 Å). Part of that comparison is only on the relaxation's coarser k-points."]}, "run_times": {"this_property": ["The learned potential PET-OMat, relaxations of a supercell with a vacancy (79 atoms, 3 defect positions): 75 s on 16 vCPUs (AMD EPYC).", "r²SCAN relaxation in a fixed cell, 7 runs (8 k-points): from 24 s (80 atoms, 5 steps) to 1.7 min (79 atoms, 8 steps) on 16 vCPUs, summing to 6.3 min.", "r²SCAN single point, 17 runs (79 atoms): from 25 s (8 k-points) to 2.3 min (96 k-points) on 16 vCPUs, summing to 20 min.", "r²SCAN single point, 2 runs (10 atoms): 10 s (64 k-points) and 32 s (768 k-points) on 4 vCPUs (Intel Xeon).", "Together these used 7.4 vCPU-hours.", "Its runs, timed or not, include those on the perfect crystal, but not any shared ones behind its element's energy."]}}